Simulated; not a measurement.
{"material": "amorphous B₃₈Si₃₇Ca₂₅ oxide", "family": "silicate glasses and oxynitrides", "design": {"base": "Si", "second": "Ca", "second_percent": 25, "third": "B", "third_percent": 38, "fourth": null, "fourth_percent": 0, "nitrogen": 0}, "nominal_atomic_percent": {"B": 14.84, "Ca": 9.77, "O": 60.94, "Si": 14.45}, "method": "One cell of this glass, which learned potentials quenched from the melt and DFT then relaxed. One cell's values scatter about the glass's. Springs kept the hot anions from pairing. So fast a quench leaves more disorder than a real glass has, and the composition may really crystallise or unmix. VASP then calculated the cells in r²SCAN+rVV10 at one k-point, without spin. A cell counts as relaxed if no force is over 0.15 eV/Å. A learned potential proposes how the ions follow a strain or a field, and directions in which it slides are pinned. That can leave one cell's modulus a fifth too high. The moduli are Voigt's averages, an upper bound. Neighbours are counted within 1.32 times the cation's usual distance to its three nearest anions, and their means are over the cations. The mean bond length averages each kind of bond's median. The formation energy is from the elements' crystals and molecules, whose runs had their own cutoff and k-meshes, with no correction. The electrons' responses are plain r²SCAN's. The spectrum is of independent electrons on a finer mesh, with the empty bands raised by HSE06's shift. Tauc's line is fitted where α is 30,000 to 200,000 per cm, and no gap is given where it ends well below the cells' lowest transitions. The index is at 633 nm, from ε∞ in a finite field, with that spectrum's dispersion.", "check_against_measurements": {"summary": "Against measurements on dense films and bulk glasses of oxides and oxynitrides, this method's mean error, and its root-mean-square error in a change, were: density 1% low and 5% (45 cases); Young's modulus 18% low and 21% (29 cases); index 1% high and 3% (34 cases); dielectric constant κ 3% low and 37% (76 cases); Tauc gap 13% low and 23% (31 cases, and 1 with no value). Over amorphous materials of all sorts, they were 1% high and 2% for 50 bond lengths, and 1% high and 13% for 53 coordination numbers. No formation energy or thermal conductivity was compared.", "properties": {"density": {"bar": "met", "least_change_taken_as_resolved": "12%"}, "Young's modulus": {"bar": "missed, with an error in a change of 21% (23% among films), against a bar of 11% and 64% for predicting no change", "least_change_taken_as_resolved": "26%"}, "refractive index": {"bar": "missed, with an error in a change of 4.1% among films, against a bar of 3.5% and 19% for predicting no change", "least_change_taken_as_resolved": "7%"}, "dielectric constant κ": {"bar": "missed, with an error in a change of 37% (45% among films), against a bar of 15% and 90% for predicting no change", "least_change_taken_as_resolved": "57%"}, "Tauc gap": {"bar": "missed, with an error in a change of 23%, against a bar of 9% and 39% for predicting no change", "least_change_taken_as_resolved": "26%"}, "mean bond length": {"bar": "missed, with an error in a change of 2.7% among films, against a bar of 2% and 22% for predicting no change", "least_change_taken_as_resolved": "4%"}, "mean coordination number": {"bar": "missed, with an error in a change of 13% (15% among films), against a bar of 10% and 69% for predicting no change", "least_change_taken_as_resolved": "17%"}}}, "atoms_in_the_cell": {"B": 16, "Ca": 9, "O": 63, "Si": 15}, "density_g_per_cm3": 2.397, "youngs_modulus_gpa": 40.2, "mean_coordination": 4.025, "mean_bond_length_angstrom": 1.811, "formation_energy_ev_per_atom": -2.883, "bulk_modulus_gpa": 27.958, "shear_modulus_gpa": 15.948, "failures": [], "structure_from_the_learned_potential": {"cubic_cell_side_angstrom": 11.122, "positions_angstrom": {"B": [[6.4, 2.324, 5.298], [4.4, 1.088, 4.637], [2.18, 7.915, 1.732], [8.904, 4.249, 7.606], [4.545, 9.858, 5.343], [0.003, 5.014, 5.332], [2.138, 3.967, 4.39], [5.777, 10.592, 0.178], [1.714, 1.017, 9.952], [0.769, 2.007, 3.543], [0.052, 4.408, 10.911], [0.018, 8.663, 8.854], [8.246, 9.436, 5.091], [4.588, 3.392, 9.341], [7.527, 7.06, 4.004], [6.442, 6.199, 2.105]], "Ca": [[3.314, 10.16, 2.688], [3.364, 11.0, 7.842], [10.655, 10.047, 3.31], [6.722, 9.704, 2.738], [5.076, 3.181, 2.952], [9.173, 1.819, 5.259], [10.728, 1.919, 8.628], [8.163, 7.187, 6.963], [4.298, 6.474, 4.025]], "O": [[10.768, 5.928, 6.313], [10.222, 6.17, 2.88], [10.116, 4.287, 4.702], [10.011, 9.235, 8.322], [4.221, 1.058, 3.324], [9.751, 1.572, 1.182], [4.074, 0.041, 5.506], [5.129, 7.441, 10.296], [0.408, 7.438, 8.376], [4.101, 6.966, 7.94], [1.839, 5.41, 7.69], [5.535, 5.288, 2.35], [3.103, 8.866, 9.394], [4.454, 9.133, 6.534], [2.497, 11.088, 10.436], [3.345, 4.331, 3.983], [3.093, 7.572, 2.59], [8.188, 5.215, 7.935], [7.554, 2.952, 0.536], [9.04, 3.88, 2.385], [5.875, 6.902, 5.9], [9.97, 3.751, 10.942], [9.937, 0.509, 7.044], [8.027, 5.774, 4.156], [7.305, 2.041, 9.187], [8.126, 8.063, 4.721], [8.372, 10.435, 4.239], [4.984, 9.372, 4.194], [7.046, 2.182, 6.535], [5.401, 0.586, 8.036], [0.684, 1.519, 10.749], [1.013, 2.204, 2.173], [6.534, 7.287, 3.103], [7.385, 6.297, 1.127], [1.812, 1.444, 8.709], [6.379, 8.201, 8.119], [10.672, 9.289, 5.707], [0.829, 7.625, 1.77], [8.417, 8.782, 1.611], [2.657, 6.315, 10.048], [1.666, 9.66, 4.275], [5.213, 3.227, 8.153], [0.576, 9.237, 9.961], [6.244, 0.775, 0.292], [9.664, 3.3, 7.264], [9.82, 6.884, 0.356], [1.554, 10.039, 7.081], [1.591, 2.699, 4.408], [7.113, 2.558, 4.205], [7.789, 7.867, 10.237], [10.9, 1.194, 3.955], [3.337, 3.923, 9.404], [0.769, 4.323, 9.751], [0.571, 10.768, 1.521], [2.511, 8.886, 0.771], [0.524, 5.139, 0.84], [5.007, 2.194, 5.261], [1.297, 4.952, 4.982], [8.323, 9.554, 6.471], [5.178, 2.975, 10.525], [6.127, 9.925, 10.137], [5.16, 10.029, 1.206], [1.661, 7.62, 6.026]], "Si": [[8.352, 7.552, 0.623], [0.956, 6.627, 7.073], [9.083, 3.034, 1.011], [0.24, 1.146, 1.187], [3.738, 7.37, 9.467], [6.204, 1.909, 7.931], [1.257, 9.235, 5.755], [9.853, 10.064, 6.922], [5.192, 7.76, 7.029], [6.589, 2.142, 10.648], [6.351, 8.389, 9.753], [9.295, 5.005, 3.49], [2.172, 4.988, 9.217], [10.926, 6.461, 1.447], [2.076, 9.52, 10.494]]}}, "structure_relaxed_by_dft": {"cubic_cell_side_angstrom": 11.079, "positions_angstrom": {"B": [[6.384, 2.347, 5.229], [4.329, 1.119, 4.617], [2.238, 7.872, 1.769], [8.872, 4.246, 7.575], [4.579, 9.888, 5.353], [11.068, 4.988, 5.292], [2.118, 3.901, 4.366], [5.753, 10.527, 0.146], [1.688, 1.028, 9.937], [0.76, 1.925, 3.572], [0.025, 4.36, 10.862], [0.029, 8.618, 8.844], [8.168, 9.466, 5.108], [4.562, 3.389, 9.265], [7.432, 7.072, 4.025], [6.423, 6.183, 2.092]], "Ca": [[3.355, 10.098, 2.71], [3.335, 10.979, 7.815], [10.558, 9.926, 3.274], [6.772, 9.695, 2.718], [5.058, 3.133, 2.85], [9.132, 1.788, 5.232], [10.657, 1.927, 8.614], [8.209, 7.154, 6.899], [4.271, 6.348, 4.029]], "O": [[10.712, 5.92, 6.267], [10.168, 6.165, 2.885], [10.049, 4.259, 4.675], [9.977, 9.19, 8.309], [4.131, 1.086, 3.306], [9.663, 1.575, 1.221], [3.994, 0.074, 5.496], [5.133, 7.373, 10.246], [0.421, 7.398, 8.347], [4.083, 6.954, 7.886], [1.835, 5.375, 7.622], [5.536, 5.246, 2.326], [3.11, 8.839, 9.389], [4.497, 9.129, 6.524], [2.483, 11.065, 10.433], [3.317, 4.249, 3.914], [3.159, 7.596, 2.652], [8.145, 5.207, 7.903], [7.477, 2.948, 0.534], [8.958, 3.914, 2.358], [5.855, 6.856, 5.834], [9.89, 3.716, 10.872], [9.91, 0.522, 7.03], [7.982, 5.803, 4.193], [7.291, 2.053, 9.121], [8.024, 8.108, 4.701], [8.329, 10.477, 4.268], [5.096, 9.467, 4.211], [7.039, 2.223, 6.469], [5.376, 0.626, 7.959], [0.647, 1.524, 10.732], [0.996, 2.137, 2.198], [6.466, 7.273, 3.084], [7.398, 6.291, 1.143], [1.787, 1.448, 8.689], [6.405, 8.105, 8.075], [10.612, 9.229, 5.696], [0.918, 7.49, 1.778], [8.511, 8.736, 1.677], [2.638, 6.286, 9.993], [1.641, 9.623, 4.231], [5.215, 3.273, 8.08], [0.59, 9.188, 9.949], [6.23, 0.753, 0.256], [9.64, 3.307, 7.224], [9.835, 6.838, 0.345], [1.533, 9.992, 7.051], [1.561, 2.635, 4.444], [7.088, 2.567, 4.126], [7.791, 7.896, 10.247], [10.852, 1.099, 3.969], [3.304, 3.891, 9.338], [0.739, 4.313, 9.696], [0.463, 10.674, 1.481], [2.521, 8.867, 0.815], [0.504, 5.028, 0.874], [4.994, 2.199, 5.223], [1.283, 4.912, 4.933], [8.272, 9.546, 6.487], [5.136, 2.939, 10.445], [6.046, 9.874, 10.037], [5.187, 9.959, 1.205], [1.668, 7.588, 5.978]], "Si": [[8.384, 7.533, 0.649], [0.956, 6.605, 7.031], [9.003, 3.036, 1.008], [0.186, 1.116, 1.2], [3.733, 7.336, 9.424], [6.191, 1.944, 7.856], [1.244, 9.199, 5.715], [9.817, 10.03, 6.92], [5.201, 7.723, 6.983], [6.554, 2.126, 10.575], [6.348, 8.335, 9.703], [9.219, 5.01, 3.488], [2.148, 4.961, 9.159], [10.915, 6.388, 1.458], [2.081, 9.492, 10.492]]}}, "run_times": ["melt and quench on the learned potential PET-MAD-S 1.6 (with VASP's single points, to correct its pressure), 6 runs (97 to 103 atoms): 6,188 to 9,805 s each on 4 vCPUs (AMD EPYC).", "r²SCAN+rVV10 relaxation in VASP, 6 runs (97 to 103 atoms): 448 to 2,725 s each on 16 vCPUs (AMD EPYC, Intel Xeon).", "r²SCAN response to a field in VASP, 4 runs (97 to 103 atoms): 1,058 to 2,445 s each on 16 vCPUs (AMD EPYC, Intel Xeon).", "r²SCAN response to a field in VASP (again, by damped steps, as the Born charges had missed their sum rule), 2 runs (97 to 103 atoms): 1,399 to 3,211 s each on 16 vCPUs (AMD EPYC, Intel Xeon).", "r²SCAN+rVV10 force constants in VASP, 4 runs (97 to 103 atoms): 589 to 1,004 s each on 16 vCPUs (AMD EPYC, Intel Xeon).", "r²SCAN+rVV10 elastic constants in VASP, 6 runs (97 to 103 atoms): 823 to 3,252 s each on 16 vCPUs (AMD EPYC, Intel Xeon).", "HSE06 levels in VASP, 4 runs (97 to 103 atoms): 188 to 226 s each on 16 vCPUs (AMD EPYC).", "r²SCAN optical spectrum in VASP, 4 runs (97 to 103 atoms): 403 to 897 s each on 16 vCPUs (AMD EPYC, Intel Xeon)."]}